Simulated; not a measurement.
{"formula": "Ag3Au7Sn2", "space_group": "P2/m", "property": "electric field gradients and quadrupole couplings", "method": {"name": "r²SCAN", "program": "dft", "known_error": "In our tests on 74 crystals, 83 quadrupole couplings of various elements lay typically 10% from the measured ones, and within 25% four times in five, though small ones can be far off."}, "notes": ["The gradients are for atoms at rest. Vzz is the tensor's principal value of largest size. A coupling is the size of eQVzz/h, for the isotope's tabulated quadrupole moment Q (Stone, IAEA, INDC(NDS)-0833, 2021). A site's number counts its element's sites in the structure's order. The gradients are calculated with harder PAW data than usual, which can change the gradients at elements other than Au by about a tenth.", "Spin–orbit coupling is left out, which can move the gradients at and beside Au and Sn. In our tests it moved some heavy elements' by next to nothing, and Bi's in Bi₂Se₃ by over half."], "caution": "Some of these results are doubtful; see the notes after them.", "values": {"sites": {"Ag1": {"Vzz_1e21_V_per_m2": -1.87, "asymmetry": 0.47}, "Ag2": {"Vzz_1e21_V_per_m2": 3.15, "asymmetry": 0.18}, "Sn": {"Vzz_1e21_V_per_m2": -7.82, "asymmetry": 0.22}}}, "structure": {"cell": {"a": 3.979, "b": 4.118, "c": 14.637, "beta": 97.67}, "sites": [["Ag", "1a", 0, 0, 0], ["Ag", "2n", 0.2144, 0.5, 0.4281], ["Au", "1e", 0.5, 0.5, 0], ["Au", "2m", 0.2883, 0, 0.576], ["Au", "2m", 0.4293, 0, 0.8564], ["Au", "2n", 0.0752, 0.5, 0.1539], ["Sn", "2m", 0.1421, 0, 0.2858]], "relaxed_in": "r²SCAN", "starting_structure": "a calculated one from the Alexandria database"}, "ground_state": {"method": "r²SCAN", "program": "dft", "energy_above_hull_meV_per_atom": 79, "magnetic_order": "none"}, "notes_on_the_results": {"notes": ["At Au1, a coarser mesh of k-points changes the gradient by 9%.", "At Au2, a coarser mesh of k-points changes the gradient by 23%.", "At Au3, a coarser mesh of k-points changes the gradient by 9%.", "At Au4, a coarser mesh of k-points changes the gradient by 13%.", "By Löwdin's projections, Au1's d orbitals hold 9.81 electrons, and dxy + dx²−y² − (dxz + dyz)/2 − dz² is −0.01, with z along the axis of Vzz; Au3's d orbitals hold 9.73 electrons, and dxy + dx²−y² − (dxz + dyz)/2 − dz² is −0.03, with z along the axis of Vzz; Au4's d orbitals hold 9.73 electrons, and dxy + dx²−y² − (dxz + dyz)/2 − dz² is +0.01, with z along the axis of Vzz. These counts move charge from anions to cations, so they compare only between sites with like neighbours, and to about 0.03 electron. A positive imbalance makes Vzz more positive, but uneven p orbitals, which aren't counted, often outweigh it.", "At Ag1, Ag2 and Sn, a coarser mesh of k-points may change the gradient by up to a quarter, or by 0.04 × 10²¹ V/m² where it is small.", "Where the asymmetry is near 1, Vzz's sign and axis say little.", "The remaining notes are on the crystal's structure and ground state.", "The crystal's structure is within 0.1 Å of space group Cmmm."]}, "run_times": {"this_property": ["r²SCAN single point with electric field gradients, 2 runs (12 atoms, 800 eV cutoff): 52 s (396 k-points) and 74 s (832 k-points) on 16 vCPUs (Intel Xeon).", "r²SCAN single point (12 atoms, 396 k-points): 40 s on 16 vCPUs (Intel Xeon).", "Together these used 44 vCPU-minutes."]}}